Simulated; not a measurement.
{"formula": "Mg2Co2In", "space_group": "Immm", "property": "magnetic moments under pressure", "method": {"name": "r²SCAN, from cells of slightly less and more volume with the shape and atoms relaxed, at 0 K", "program": "dft", "known_error": "In our tests of r²SCAN on three strongly magnetic metals, the net moment's fall with pressure was within 12% of the measured one in two of them, but three times too small in YFe₂, and in 29 crystals whose d ln m/d ln V was 1 or more, another meta-GGA found no magnetic order in half, and typically differed by a factor of two in the rest."}, "notes": ["The remaining notes are on the crystal's structure and ground state.", "r²SCAN puts the magnetic metals Cr, Fe and Co too low in energy beside many of their compounds, so one that has been made can seem unstable, most of all where that element is among its competing phases.", "r²SCAN can give a metal moments that are too large, or that the real one lacks, and can choose the wrong order."], "caution": "The crystal's structure or ground state is in some doubt; see the notes after the results.", "structure": {"cell": {"a": 4.325, "b": 5.115, "c": 7.644}, "sites": [["Mg", "4i", 0, 0, 0.3068], ["Co", "4g", 0, 0.2722, 0], ["In", "2b", 0, 0.5, 0.5]], "relaxed_in": "r²SCAN", "starting_structure": "a guess, made by putting other elements into a known structure and scaling its cell"}, "values": {"log_moment_slope_with_log_volume": 1.13, "hydrostatic_bulk_modulus_GPa": 73.4}, "ground_state": {"method": "r²SCAN", "program": "dft", "energy_above_hull_meV_per_atom": 208, "magnetic_order": "antiferromagnetic"}, "notes_on_the_results": {"notes": ["With 2% less and more volume (steps of 0.02 in ln V), and the shape and atoms relaxed, in the same magnetic order, the pressure changes by +1.52 and −1.41 GPa, which is a bulk modulus of 73.4 GPa. Each 1% of volume changes a by 0.29%, b by 0.18% and c by 0.53%.", "The integral of the spin density's size, which is 0.78 μB per atom, changes by −2.32% when squeezed and by +2.19% when stretched, so d ln m/d ln V is 1.13.", "The remaining notes are on the crystal's structure and ground state.", "The crystal's relaxation moved far from the starting structure."]}, "run_times": {"this_property": ["r²SCAN relaxation in a fixed cell, 6 runs (10 atoms, 540 k-points, spin-polarised): from 27 s (2 steps) to 50 s (3 steps) on 16 vCPUs (Intel Xeon), summing to 3.6 min."]}}